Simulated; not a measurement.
{"formula": "ZnSnO3", "space_group": "R3c", "property": "dielectric response", "method": {"name": "r²SCAN perturbation theory, at 0 K", "program": "our DFT code", "known_error": "In our tests against measurements, in r²SCAN, electronic permittivities of main-group and closed-shell compounds were typically 4% too high (65 crystals), and static ones under 20 were 4% off (85, mostly measured at room temperature)."}, "notes": ["The indices and the reflectance, at normal incidence, hold well below the gap and above the vibrations, and the polarisability is by Clausius and Mossotti's relation. A single permittivity is a mean over directions, and the single index and the reflectance follow from the mean electronic permittivity. The principal indices are listed lowest first, and the birefringence is their spread.", "Tensors have x along a and y in the plane of a and b, and a Born tensor is that of the atom at its site's listed position, with a row for each direction of the field.", "The listed frequencies are harmonic, at Γ and transverse, with each degenerate set given once. Stability away from Γ wasn't calculated.", "The static permittivity is for a cell that keeps its shape, so it leaves out any part from a piezoelectric strain.", "The values leave out spin–orbit coupling.", "The remaining notes are on the crystal's structure and ground state.", "The gap of an oxide of Zn, Cd, In or tetravalent Sn in r²SCAN is often half the real one."], "caution": "The crystal's structure or ground state is in some doubt; see the notes after the results.", "values": {"static_permittivity": 15.8, "electronic_permittivity": 4.33, "ionic_permittivity": 11.5, "refractive_index": 2.08, "principal_refractive_indices": [2.057, 2.091, 2.091], "birefringence": 0.035, "reflectance_below_the_gap": 0.123, "electronic_polarisability_Å3_per_formula_unit": 7.05, "static_permittivity_tensor": [[12.6, 0, 0], [0, 12.6, 0], [0, 0, 22.2]], "electronic_permittivity_tensor": [[4.37, 0, 0], [0, 4.37, 0], [0, 0, 4.23]], "born_charges_e": [{"site": "Zn", "mean": 2.32, "tensor": [[2.39, 0.04, 0], [-0.04, 2.39, 0], [0, 0, 2.18]]}, {"site": "Sn", "mean": 4.24, "tensor": [[4.23, 0.27, 0], [-0.27, 4.23, 0], [0, 0, 4.27]]}, {"site": "O", "mean": -2.19, "tensor": [[-2.03, -0.03, 0.2], [-0.06, -2.38, -0.48], [0.3, -0.5, -2.15]]}], "infrared_active_frequencies_cm-1": [131, 154, 195, 223, 238, 256, 297, 415, 470, 483, 526, 591, 649], "permittivity_that_each_adds": [2.87, 0.95, 0.04, 1.35, 2.73, 0.08, 0.07, 2.35, 0.05, 0.29, 0.14, 0.35, 0.18], "other_optical_frequencies_cm-1": [110, 271, 400, 536, 700], "highest_polar_longitudinal_frequency_cm-1": 705}, "structure": {"cell": {"a": 5.27, "c": 14.021}, "sites": [["Zn", "6a", 0, 0, 0], ["Sn", "6a", 0, 0, 0.2179], ["O", "18b", 0.0358, 0.3569, 0.2876]], "relaxed_in": "r²SCAN", "starting_structure": "a calculated one from the Materials Project"}, "ground_state": {"method": "r²SCAN", "program": "our DFT code", "energy_above_hull_meV_per_atom": 32, "magnetic_order": "none"}, "notes_on_the_results": {"notes": ["Of the 11.5 that the ions add to the mean permittivity, 2.87 comes from the vibration at 131 cm⁻¹ (kinetic energy 70% Zn, 16% O and 14% Sn), 2.73 from that at 238 cm⁻¹ (68% O and 30% Sn) and 2.35 from that at 415 cm⁻¹ (86% O). The polar vibrations' mean frequency, weighted by what each adds and taken over inverse squares, is 195 cm⁻¹.", "The lowest optical vibration's kinetic energy is 82% Zn and 17% Sn, and the highest one's 100% O.", "The remaining notes are on the crystal's structure and ground state.", "Only estimates put some other structures of this formula higher, so one may still be lower. They rest partly on a stored DFT result in VASP's r²SCAN+rVV10, shifted by a fit to the scale of our DFT code's r²SCAN, and partly on a structure that a learned potential relaxed, and DFT didn't."]}, "run_times": {"this_property": ["Our DFT code, r²SCAN DFPT Γ-point phonons, permittivity and Born charges with their ground state (10 atoms, 5×5×5 k-mesh, 6×6×6 k-mesh for the field's response in a reduced basis): 2.8 min on 16 vCPUs (AMD EPYC)."]}}